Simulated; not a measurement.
{"formula": "Y4MgCu3", "space_group": "Pmmm", "property": "orbital make-up of the electronic states", "method": {"name": "r²SCAN, with Löwdin's projections of the states", "program": "our DFT code", "known_error": "In our tests on 61 crystals, our DFT code and VASP agreed within 0.05 eV on a centre and 1 point on a share nine times in ten, but another choice of orbitals often changes a share by 10 to 60% of itself, and typically moves a centre by 0.1 eV, or by 0.3 for an early metal's d and 0.7 for a metal's p."}, "notes": ["Our DFT code projects the states on free atoms' orbitals, made orthogonal by Löwdin's method, and our own script averages over energy, so counts and shares are approximate.", "A shell's centre is the mean energy of the middle 80% of its filled states, over all its element's atoms, and its marks are the means around their 10% and 90% points. Its count includes its share of the bonds, so a formally empty shell has one too.", "Energies are from the Fermi level, and states are counted down to −12 eV, or −17 for Y 4d. A shell may have gaps between its marks, so its centre is a mean and needn't be a level. Weight in a distant band can pull a mark far out, and the centre too.", "Densities of states are of both spins, and are converged to about 5%, except beside narrow peaks and in dips. Those at the Fermi level are averaged over about 0.1 eV, so beside a steep edge they take in its tail.", "The rest of the states lies in shells that aren't named, such as most elements' outer s, or in no orbital, as between the atoms. Most metals' empty p shells aren't projected on, so their neighbours' counts and shares take in part of that weight.", "The d shell of Y is wide enough to take in part of the neighbours' states, so its weight in the filled states and at the Fermi level can be too high."], "values": {"filled_shells": {"Y 4d": {"electrons_per_atom": 2.3, "centre_eV": -1.74, "lower_mark_eV": -3.7, "upper_mark_eV": -0.3}, "Cu 3d": {"electrons_per_atom": 9.7, "centre_eV": -3.06, "lower_mark_eV": -3.5, "upper_mark_eV": -2.6}}, "states_at_the_fermi_level_per_eV_per_atom": 0.63, "mean_states_per_eV_per_atom_in_ranges_from_the_fermi_level": {"−1.5 to 0 eV": 0.65, "−0.3 to 0 eV": 0.63, "0 to 0.3 eV": 0.66, "0 to 1.5 eV": 0.73}, "shares_at_the_fermi_level_percent": {"Y 4d": 68, "Cu 3d": 5, "the rest": 27}, "states_at_the_fermi_level_per_eV_per_atom_of_its_element": {"Y 4d": 0.86, "Cu 3d": 0.09}}, "structure": {"cell": {"a": 3.55, "b": 5.034, "c": 9.958}, "sites": [["Y", "1a", 0, 0, 0], ["Y", "1c", 0, 0, 0.5], ["Y", "2r", 0, 0.5, 0.2665], ["Mg", "1f", 0.5, 0.5, 0], ["Cu", "1h", 0.5, 0.5, 0.5], ["Cu", "2s", 0.5, 0, 0.2399]], "relaxed_in": "r²SCAN", "starting_structure": "a calculated one from the Alexandria database"}, "ground_state": {"method": "r²SCAN", "program": "our DFT code", "energy_above_hull_meV_per_atom": 60, "magnetic_order": "none"}, "notes_on_the_results": {"notes": ["Within 1.5 eV of the Fermi level the density of states, per eV and atom and averaged over about 0.1 eV, is highest (1.36) at +0.60 eV. It stays above half of that from +0.18 to +0.83 eV. Within 1.5 eV of the Fermi level it is lowest (0.18) at +1.10 eV."]}, "run_times": {"this_property": ["Our DFT code, r²SCAN single point with density of states (8 atoms, 280 k-points, 1,729-point k-mesh for the density of states): 14 s on 16 vCPUs (AMD EPYC)."]}}